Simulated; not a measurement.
{"formula": "NaSr3TaO6", "space_group": "R-3c", "property": "band gap", "method": {"name": "HSE06, without phonons or spin–orbit coupling, but for the values that name the coupling", "program": "dft"}, "notes": ["The change that spin–orbit coupling makes to the gap is from HSE06 made self-consistent with it.", "Coordinates of k are in the reciprocal axes of the conventional cell."], "structure": {"cell": {"a": 9.789, "c": 11.582}, "sites": [["Na", "6a", 0, 0, 0.25], ["Sr", "18e", 0.3509, 0, 0.25], ["Ta", "6b", 0, 0, 0], ["O", "36f", 0.0257, 0.1789, 0.4006]], "relaxed_in": "r²SCAN", "starting_structure": "a calculated one from the Materials Project"}, "values": {"band_gap_eV": 5.47, "gap_type": "direct", "valence_top_at": "zone-boundary point k = (0.5, 0.5, 0)", "conduction_bottom_at": "zone-boundary point k = (0.5, 0.5, 0)", "least_direct_gap_eV": 5.47, "band_gap_with_spin_orbit_eV": 5.46, "least_direct_gap_with_spin_orbit_eV": 5.46}, "ground_state": {"method": "r²SCAN", "program": "dft", "energy_above_hull_meV_per_atom": 0, "band_gap_eV": 4.4, "band_gap_with_spin_orbit_eV": 4.38, "magnetic_order": "none"}, "notes_on_the_results": {"on_the_method": {"known_error": "In our tests on 35 oxides of early transition metals to which it gave over 4 eV, HSE06's gap was always wider than the measured one, mostly an edge of absorption, by 1.0 eV on average."}}, "run_times": {"this_property": ["HSE06 single point with band energies, 2 runs (22 atoms, 3×3×3 k-mesh): 25 s (bands at 3 k-points) and 30 s (bands at 1 k-point) on 16 vCPUs (AMD EPYC).", "HSE06+SOC single point with band energies (22 atoms, 3×3×3 k-mesh, bands at 1 k-point): 2.0 min on 32 vCPUs (AMD EPYC).", "Together these used 80 vCPU-minutes."]}}